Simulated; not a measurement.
{"formula": "CoInTeO6", "space_group": "P312", "property": "electronic permittivity and Born charges", "method": {"name": "HSE06 perturbation theory, with the ions held, on the structure from r²SCAN+U (U = 2.3 eV on Co)", "program": "dft", "known_error": "In our tests of HSE06 on 19 crystals without moments, the electronic permittivity was typically 2% from the measured one, and at worst 35% too low."}, "notes": ["The indices and the reflectance, at normal incidence, hold well below the gap and above the vibrations, and the polarisability is by Clausius and Mossotti's relation. A single permittivity is a mean over directions, and the single index and the reflectance follow from the mean electronic permittivity. The principal indices are listed lowest first, and the birefringence is their spread.", "Tensors have x along a and y in the plane of a and b, and a Born tensor is that of the atom at its site's listed position, with a row for each direction of the field.", "The structure's stability wasn't tested in HSE06.", "The values leave out spin–orbit coupling.", "The remaining notes are on the crystal's structure and ground state.", "In a compound of low-spin Fe, Co or Ni without moments, the gap in r²SCAN+U can be too wide as well as too narrow."], "values": {"electronic_permittivity": 4.39, "refractive_index": 2.1, "principal_refractive_indices": [1.952, 2.164, 2.164], "birefringence": 0.213, "reflectance_below_the_gap": 0.125, "electronic_polarisability_Å3_per_formula_unit": 12.6, "electronic_permittivity_tensor": [[4.68, 0, 0], [0, 4.68, 0], [0, 0, 3.81]], "born_charges_e": [{"site": "Co", "mean": 2.27, "tensor": [[2.69, 0, 0], [0, 2.69, 0], [0, 0, 1.44]]}, {"site": "In", "mean": 3.95, "tensor": [[3.71, 0, 0], [0, 3.71, 0], [0, 0, 4.42]]}, {"site": "Te", "mean": 5.09, "tensor": [[5.75, 0, 0], [0, 5.75, 0], [0, 0, 3.75]]}, {"site": "O", "mean": -1.88, "tensor": [[-2.25, -0.22, 0.46], [-0.15, -1.8, -0.5], [0.33, -0.56, -1.6]]}]}, "structure": {"cell": {"a": 4.982, "c": 4.623}, "sites": [["Co", "1a", 0, 0, 0], ["In", "1d", "1/3", "2/3", 0.5], ["Te", "1e", "2/3", "1/3", 0], ["O", "6l", 0.3301, 0.0239, 0.7729]], "relaxed_in": "r²SCAN+U (U = 2.3 eV on Co)", "starting_structure": "a guess, made by putting other elements into another crystal's structure, and relaxing or resizing it with learned potentials"}, "ground_state": {"method": "r²SCAN+U", "program": "dft", "energy_above_hull_meV_per_atom": 0, "magnetic_order": "none"}, "run_times": {"this_property": ["HSE06 single point (9 atoms, 4×4×4 k-mesh): 13 s on 16 vCPUs (AMD EPYC).", "HSE06 DFPT permittivity and Born charges with their ground state (9 atoms, 4×4×4 k-mesh, further k-points of its own for the field's response): 44 s on 16 vCPUs (AMD EPYC).", "Together these used 15 vCPU-minutes."]}}